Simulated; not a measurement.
{"formula": "ZnTe", "space_group": "F-43m", "property": "a dopant's or impurity's charge states, levels and formation energy", "of": {"defect": "interstitial P"}, "series": ["Guests between the atoms in ZnTe (F-43m)", "P between the atoms in different crystals"], "results": {"r²SCAN+rVV10": {"method": {"name": "r²SCAN+rVV10 supercell at one k-point, searched from several starting structures in PBEsol, corrected for its size, and set against HSE06's band edges, with the energies of the states that are stable or nearly so from a larger supercell of 128 atoms", "program": "VASP 6.6.1 for the supercells and the alignment of the band edges, and our DFT code for the host's permittivities, gap in HSE06 and competing phases, with our own scripts for the search, the relaxations and the size correction", "known_error": "As it's run here, against 10 measured levels of interstitials (all in Si or Ge), this method was 0.08 eV off on average, or 7% of the gap (18% at worst), where guessing mid-gap is 27% off. Any that it didn't find in the gap (2) count as at its edge. That passed our mark. The tests of the method as it's run here weren't blind: the calculation, and our rules for which values count, were refined after results on those cases had been seen, though nothing was fitted to them. Localised holes have come out as much as 0.8 eV too deep, which for Zn in Ga₂O₃ was 108% of the measured depth. Formation energies were checked only for 8 interstitial 3d metals in Si, and were 0.43 eV (16%) from measured ones on average, and mostly too low.", "formation_energies": "They are VASP's, all lowered by 0.04 eV, which is our DFT code's difference from it on single points at a charge of −1, each with its own elements. That is because VASP's PAW files here are lighter."}, "values": {"host_band_gap_in_HSE06_eV": 2.32, "stable_charges": [1, 0, -1], "transition_levels": [{"charges": "+1/0", "above_valence_band_eV": null, "below_conduction_band_eV": null}, {"charges": "0/-1", "rests_on": "the carrier's orbital in the distorted cell without it, which avoids self-interaction", "above_valence_band_eV": 1.08, "below_conduction_band_eV": 1.24, "kind": "hole localised at the defect"}], "formation_energy_with_fermi_level_at_valence_band_top_eV": {"+3": 2.8, "+2": 2.4, "+1": 2.16, "0": 2.98, "-1": 4.06}, "formation_energy_with_fermi_level_in_mid_gap_eV": 2.9, "growth_for_these_energies": {"favours_the_defect": "most", "chemical_potentials_from_elements_at_0_K_eV": {"P": 0.0}, "in_equilibrium_with": ["elemental P"]}, "unpaired_electrons": {"+1": 0, "0": 1, "-1": 0}}, "bader_charges": {"method": "Bader's partition of r²SCAN+rVV10's density in our DFT code, on VASP's structures and spins, in units of e. They are usually much smaller than formal charges.", "by_the_cell's_charge": {"+1": {"guest": -0.33, "nearest_neighbours": [{"element": "Zn", "count": 1, "mean_charge": 0.57, "in_the_perfect_crystal": 0.6}, {"element": "Te", "count": 2, "mean_charge": -0.32, "in_the_perfect_crystal": -0.6}]}, "−1": {"guest": -0.73, "nearest_neighbours": [{"element": "Zn", "count": 3, "mean_charge": 0.64, "in_the_perfect_crystal": 0.6}, {"element": "Te", "count": 1, "mean_charge": -0.42, "in_the_perfect_crystal": -0.6}]}}}, "second_code": {"method": "Our DFT code repeated the stable states in r²SCAN+rVV10 as single points on VASP's structures and spins, with its own PAW files and its own energies of the elements. It then searched each for a lower electronic state, with the spin free and the atoms held. The structures, the band edges, any change in a larger supercell and any hydrogen-like estimate are taken from the first calculation, so those aren't checked. For a localised carrier only the closed shell at its structure was repeated, since its energy is taken from that.", "levels_above_valence_band": {"(0/−1)": {"VASP_eV": 1.08, "dft_eV": 1.07, "difference_as_percent_of_the_gap": -0.3}}, "formation_energy_from_the_elements_in_mid_gap": {"VASP_eV": 2.94, "dft_eV": 2.9, "difference_as_percent": -1.5}, "search_by_charge": {"+1": "It found no state more than 0.05 eV lower.", "−1": "It found no state more than 0.05 eV lower."}}}, "HSE06": {"method": {"name": "HSE06 supercell at one k-point, with the atoms relaxed from where r²SCAN+rVV10 left them after a search in PBEsol, and corrected for its size, with r²SCAN+rVV10's changes of energy in a larger supercell of 128 atoms", "program": "Our DFT code, after the semilocal runs in VASP 6.6.1, with our own scripts for the search, the relaxations and the size correction", "known_error": "As it's run here, against 9 measured levels of interstitials (all in Si or Ge), this method was 0.13 eV off on average, or 12% of the gap (28% at worst), where guessing mid-gap is 26% off. Any that it didn't find in the gap (2) count as at its edge. That missed our pass mark, since it lacked over a fifth of the levels. It gave no value for 1 more. The tests of the method as it's run here weren't blind: the calculation, and our rules for which values count, were refined after results on those cases had been seen, though nothing was fitted to them. It usually binds a localised hole less deeply than the study in r²SCAN does."}, "values": {"host_band_gap_eV": 2.32, "stable_charges": [1, -1], "further_charges_may_be_stable": true, "transition_levels": [{"charges": "+1/-1", "above_valence_band_eV": 0.98, "below_conduction_band_eV": 1.35}]}}, "DD-RSH-CAM": {"method": {"name": "DD-RSH-CAM supercell at one k-point, with the atoms relaxed from where r²SCAN+rVV10 left them after a search in PBEsol, and corrected for its size, with r²SCAN+rVV10's changes of energy in a larger supercell of 128 atoms", "program": "Our DFT code, after the semilocal runs in VASP 6.6.1, with our own scripts for the search, the relaxations and the size correction", "known_error": "As it's run here, against 9 measured levels of interstitials (all in Si or Ge), this method was 0.23 eV off on average, or 20% of the gap (54% at worst), and mostly too high, where guessing mid-gap is 26% off. Any that it didn't find in the gap (2) count as at its edge. That missed our pass mark, since it lacked over a fifth of the levels. It gave no value for 1 more. The tests of the method as it's run here weren't blind: the calculation, and our rules for which values count, were refined after results on those cases had been seen, though nothing was fitted to them. Localised holes have come out over 1 eV too deep, which for Li in MgO is over 150% of the measured depth."}, "values": {"host_band_gap_eV": 2.81, "stable_charges": [1, -1], "further_charges_may_be_stable": true, "transition_levels": [{"charges": "+1/-1", "below_conduction_band_eV": 1.64}]}}}, "formation_energy_from_the_elements_in_mid_gap": {"about": "The guest comes from its element at 0 K, and any atom that it replaces returns to its own, so no compound limits their chemical potentials. The Fermi level is in the middle of HSE06's gap, and each method has its own lowest charge there. The elements have r²SCAN's structures and magnetic orders in each method, but for weak moments and moves worth under 0.05 eV, and any change that r²SCAN found in a larger supercell is added in each. Unless it's noted otherwise, the r²SCAN and rev-vdW-DF2 values are VASP's, shifted by our DFT code's difference from it on single points in r²SCAN. The HSE06 value comes from the same code and supercells as its levels, with no dispersion forces. The rev-vdW-DF2 value comes from single points in VASP on r²SCAN's structures and spins, at each charge within 0.5 eV of the lowest in r²SCAN. HSE06's and rev-vdW-DF2's formation energies haven't been checked against measurements.", "r²SCAN+rVV10": {"program": "VASP, shifted towards our DFT code", "charge": -1, "energy_eV": 2.9}, "HSE06": {"program": "our DFT code", "charge": -1, "energy_eV": 3.11, "by_charge_with_fermi_level_at_valence_band_top_eV": {"+1": 2.32, "−1": 4.27}}, "rev-vdW-DF2": {"program": "VASP, shifted towards our DFT code", "charge": -1, "energy_eV": 2.71}, "agreement": {"on_the_sign": "they agree", "spread_eV": 0.4, "spread_as_percent_of_the_mean_size": 14}}, "explaining_quantities": {"about": "These are for the first supercell, and the charges that came out stable, except those whose energy is only an estimate. Each functional relaxes from the last one's structure, and stops once it's predicted to gain under 8 meV more (16 in r²SCAN, after its first step), so distances may be a few hundredths of an Å off its own minimum, or still the last one's. One k-point can split bonds that should be equal, by as much as 6% for a soft centre in a narrow gap, and so a splitting of that size doesn't show a real distortion. A guest's move off its site may be false too. Orbitals are Kohn–Sham ones at the supercell's one k-point, which misses the band edges, and count from that functional's own valence-band top with no correction for the cell's charge, so they aren't transition levels. The nearest atoms needn't all be bonded.", "host_band_edges_on_r²SCAN+rVV10's_structure_with_the_mean_potentials_aligned": {"r²SCAN+rVV10": {"valence_band_top_eV": 0.0, "conduction_band_bottom_eV": 1.84}, "HSE06": {"valence_band_top_eV": -0.28, "conduction_band_bottom_eV": 2.05}}, "host_static_permittivity_in_r²SCAN_principal_values": [10.3, 10.3, 10.3], "r²SCAN+rVV10": {"moments_and_shares": "within VASP's atomic spheres", "by_charge": {"+1": {"nearest_atoms_Å": {"Zn": [2.23, 3.18], "Te": [2.52, 2.57]}, "largest_move_of_a_host_atom_Å": 0.96, "the_cell's_moment_μB": 0, "highest_filled_orbital": {"eV": -0.07, "percent_on_the_guest": 16}, "lowest_empty_orbital": {"eV": 1.57, "percent_on_the_guest": 30}}, "0": {"nearest_atoms_Å": {"Zn": [2.28, 2.45, 2.47], "Te": [2.45]}, "largest_move_of_a_host_atom_Å": 1.42, "percent_of_the_trapped_carrier_on_the_guest": 19}, "-1": {"nearest_atoms_Å": {"Zn": [2.24, 2.37, 2.38], "Te": [2.58]}, "largest_move_of_a_host_atom_Å": 1.43, "the_cell's_moment_μB": 0, "highest_filled_orbital": {"eV": 0.62, "percent_on_the_guest": 17}, "lowest_empty_orbital": {"eV": 2.62, "percent_on_the_guest": 0}}}}, "HSE06": {"moments_and_shares": "Hirshfeld's and Voronoi's, in our DFT code", "by_charge": {"+1": {"nearest_atoms_Å": {"Zn": [2.25, 3.18], "Te": [2.49, 2.54]}, "largest_move_of_a_host_atom_Å": 0.96, "the_cell's_moment_μB": 0, "highest_filled_orbital": {"eV": -0.09, "percent_on_the_guest": 21}, "lowest_empty_orbital": {"eV": 2.16, "percent_on_the_guest": 29}}, "-1": {"nearest_atoms_Å": {"Zn": [2.25, 2.38, 2.38], "Te": [2.55]}, "largest_move_of_a_host_atom_Å": 1.45, "the_cell's_moment_μB": 0, "highest_filled_orbital": {"eV": 0.67, "percent_on_the_guest": 18}, "lowest_empty_orbital": {"eV": 3.15, "percent_on_the_guest": 0}}}}, "DD-RSH-CAM": {"moments_and_shares": "Hirshfeld's and Voronoi's, in our DFT code", "by_charge": {"+1": {"nearest_atoms_Å": {"Zn": [2.27, 3.17], "Te": [2.49, 2.53]}, "largest_move_of_a_host_atom_Å": 0.99, "the_cell's_moment_μB": 0, "highest_filled_orbital": {"eV": -0.04, "percent_on_the_guest": 25}, "lowest_empty_orbital": {"eV": 2.48, "percent_on_the_guest": 29}}, "-1": {"nearest_atoms_Å": {"Zn": [2.27, 2.39, 2.39], "Te": [2.54]}, "largest_move_of_a_host_atom_Å": 1.45, "the_cell's_moment_μB": 0, "highest_filled_orbital": {"eV": 0.74, "percent_on_the_guest": 19}, "lowest_empty_orbital": {"eV": 3.54, "percent_on_the_guest": 0}}}}}, "structure": {"host": {"relaxed_in": "r²SCAN+rVV10", "relaxed_by": "our DFT code", "cell": {"a": 6.081}, "sites": [["Zn", "4a", 0, 0, 0], ["Te", "4c", 0.25, 0.25, 0.25]], "starting_structure": "a measured one from the Crystallography Open Database"}, "defect_in_r²SCAN+rVV10": {"supercell_vectors_Å": [[9.122, 0.0, -9.122], [0.0, 9.122, -9.122], [9.122, 9.122, 0.0]], "the_16_nearest_atoms_from_the_guest_by_charge_Å": {"+1": [["Zn", -2.01, 0.79, -0.56], ["Te", 0.86, -0.65, -2.27], ["Te", 0.58, 2.35, 0.87], ["Zn", 2.19, -2.23, -0.6], ["Zn", -1.07, -2.02, 2.34], ["Zn", 2.1, 0.88, 2.47], ["Te", -3.08, -0.74, 1.2], ["Te", 0.45, -3.58, 0.86], ["Te", 3.61, -0.64, 0.93], ["Te", 0.45, -0.59, 3.92], ["Zn", -1.0, -2.08, -3.61], ["Te", -2.69, 2.51, -2.22], ["Zn", 2.12, 1.14, -3.74], ["Zn", 2.01, 3.93, -0.73], ["Zn", -1.14, 3.88, 2.42], ["Te", -2.54, -3.56, -2.07]], "0": [["Zn", 0.73, 2.02, -0.77], ["Te", -1.75, 0.2, 1.7], ["Zn", 0.85, -1.11, 2.01], ["Zn", -2.05, -1.09, -0.86], ["Te", 2.28, 0.37, -2.29], ["Te", -0.69, -2.72, -2.38], ["Te", 2.38, -2.74, 0.66], ["Zn", 3.85, -1.14, -0.84], ["Zn", 0.81, -1.13, -3.86], ["Te", 2.28, 3.47, 0.73], ["Te", -0.77, 3.48, -2.31], ["Te", 2.27, 0.38, 3.69], ["Zn", 0.81, -4.21, -0.83], ["Zn", -2.64, 2.39, 2.57], ["Te", -3.73, 0.39, -2.29], ["Te", -0.68, -2.63, 3.71]], "-1": [["Zn", 0.61, 2.07, -0.58], ["Zn", 0.78, -0.97, 2.02], ["Zn", -2.04, -0.97, -0.75], ["Te", -1.82, 0.12, 1.83], ["Te", 2.17, 0.32, -2.16], ["Te", -0.81, -2.78, -2.27], ["Te", 2.28, -2.78, 0.81], ["Zn", 0.71, -1.2, -3.72], ["Zn", 3.74, -1.2, -0.72], ["Te", -0.86, 3.45, -2.2], ["Te", 2.22, 3.46, 0.87], ["Zn", 0.73, -4.24, -0.72], ["Zn", -2.64, 2.32, 2.63], ["Te", -3.81, 0.36, -2.2], ["Te", 2.2, 0.36, 3.81], ["Te", -0.71, -2.68, 3.81]]}}}, "notes": {"on all the methods": ["Charges from +3 to −3 were calculated, in a supercell of 54 atoms whose images lie 12.9 Å apart. There, at one mean-value k-point, away from Γ, VASP relaxed 99 defect structures with PBEsol, and then, with r²SCAN+rVV10, the best at each charge that the defect held. A relaxation stops, often at its first step in the second functional, once it is predicted to gain under 4 meV more in the first or 8 meV in the second (16 after its first step), and that gain is counted. One that runs out of steps may have up to 50 meV left. The size correction (after Kumagai and Oba) uses a static permittivity of 10.3. Of the structures in PBEsol, 48 began from random places, at charges of +2, +1, 0 and −1, and one of these came to no usable end. Where PBEsol left other forms near the best there, the lowest few were relaxed in r²SCAN+rVV10 too. Last, 14 in PBEsol began from the best structure of a nearby charge. That stage found no clearly lower state that is counted.", "Only its likeliest places and some random ones were calculated, so a lower one may have been missed.", "A guest that takes a host atom's site, and leaves that atom between the others, can count as this defect too, but the search often misses such forms. The values aren't compared with those of the two as separate defects, which may cost less.", "Only the nearest neighbours are listed, so longer bonds may be left out.", "Every value leaves out spin–orbit coupling, which in r²SCAN+rVV10 narrows the host's gap by 0.27 eV (15%).", "The host was relaxed with its symmetry kept. On a coarser k-mesh that both codes took, VASP's gap with the supercell's PAW files differs from our DFT code's in HSE06 by −0.140 eV (−6.0%), and in DD-RSH-CAM by −0.109 eV (−3.9%). The conduction-band bottom is set by our DFT code's gap, so depths below it from VASP's cells would change by as much against VASP's own.", "DD-RSH-CAM's share of exact exchange comes from the electronic permittivity in r²SCAN, and wasn't made self-consistent. Fitted to the screening in the random-phase approximation on r²SCAN's bands, its inverse range is 1.19 Å⁻¹.", "The search can still miss a lower structure. In 91 settled defects of a random sample, twelve further random starting structures at each charge that they held lowered the least energy at some Fermi level by over 0.1 eV in 11, in r²SCAN's first supercell. The median of those falls was 0.4 eV (17% of the gap), and the largest 1.9 eV. Counting unstable charges too, 27 of 424 states fell by over 0.1 eV. This record's values include no such further random structures.", "To scale any error here, 0.1 eV is 4.3% of this crystal's gap in HSE06. The tests and other runs of ours that the methods' notes cite mostly used earlier builds of the programs."], "on r²SCAN+rVV10": ["Aligned by the mean electrostatic potential, HSE06's valence-band top lies 0.28 eV below r²SCAN+rVV10's, and its conduction-band bottom 0.21 eV above r²SCAN+rVV10's, whose gap is 1.84 eV with the supercell's settings. Unless it is said below, a deep level stays put while those edges move, so its depth changes by that edge's shift.", "With r²SCAN+rVV10, VASP also relaxed the states that are stable or nearly so in a larger supercell, of 128 atoms whose images lie 17.2 Å apart, and corrected them likewise. That changed their energies by +0.10 eV at +2, +0.02 eV at +1, +0.13 eV at 0, +0.16 eV at 0 with the hole trapped and +0.07 eV at −1. The results include those changes, while the structures and the relaxation that follows a capture are the first cell's. Any other charge takes the change of the nearest one that was repeated without a trapped carrier.", "The level (+1/0) isn't settled, since if the localised hole comes out too deep, it comes out too near the valence band. The crossing (+1/−1) doesn't depend on that, and lies 0.95 eV above the valence-band top. At the level (0/−1) the hole is localised on and around one Te (one with 3 Zn neighbours). Its energy is taken from the orbital that it empties, in the distorted cell with that orbital filled, since r²SCAN would spread it out, and moves with the valence-band top from r²SCAN to HSE06.", "At a charge of −1, it has 3 Zn at 2.24 to 2.38 Å and 1 Te at 2.58 Å, and one Te atom has moved 1.4 Å away from it, and two Te have formed a bond of 3.16 Å. At a charge of +1, it has 1 Zn at 2.23 Å and 2 Te at 2.52 to 2.57 Å, and one Zn atom has moved 1.0 Å away from it. At a charge of 0 the defect has the localised hole. 38% of its orbital is on one Te, with 19% on one P and 6% on another Te, up to 5.1 Å away. The first Te's 3 bonds to Zn, of 2.48 to 2.82 Å, lengthen by between 0.04 and 0.11 Å.", "At a charge of +3 it or the atoms near it can rearrange, but the best such structure that was found misses being stable by 0.64 eV where it comes nearest: it has 4 Te at 2.62 to 2.67 Å and 1 Zn at 3.18 Å.", "The following capture's numbers are only for information, and aren't settled, since the carrier is loosely trapped, and in an earlier test in GaN such a one's emission came out 0.8 eV too low, or 23% of its gap. At a charge of 0 the defect can capture an electron from the conduction-band bottom, which frees 1.25 eV. The atoms then move, by 3.4 amu^½ Å in mass-weighted distance, and give 0.19 eV to phonons, so the emission peaks at 1.05 eV. Of that relaxation, 0.07 eV is the correction for the cell's size, mostly for the ions' polarisation beyond it. The motion and its forces are only those within the cell. By the forces that set off that motion, the phonons' mean energy is 23 meV, and so the Huang–Rhys factor is 8.4. That makes the band 0.16 eV wide at half its height in the cold, and 0.24 eV at 300 K. The two states' parabolas cross 1.4 eV up, which is the classical barrier to capture without light. Any error in HSE06's gap passes into these energies.", "These numbers aren't settled, and are only for information. Counted from the valence-band top, the runs put the level (+1/0) at 0.82 eV.", "With the Fermi level at the valence-band top, the formation energy is 7.69 eV at a charge of −2 and 10.30 eV at −3. By these runs those charges are never stable, and in a larger cell the defect may not keep them.", "The size correction reaches 1.7 eV in the first supercell, so the energy at a charge of +3 is less sure. In GaN, two holes that spread as far over their neighbours as this one still came out about 0.2 eV too deep, or 6% of its gap, in the larger supercell. The charge 0 is stable by only 0.13 eV, which is within this method's error, so it may not be stable at all.", "The chemical potentials rest on energies at 0 K in r²SCAN+rVV10, by our DFT code, of the elements, the host and any competing phases, each relaxed within its symmetry and searched for lower magnetic states in small cells. Those phases were picked from lists of known and predicted crystals by earlier calculations and learned potentials' estimates, so one may have been missed. Unmeasured cells that seem to be only the host with a little of the guest weren't counted."], "on HSE06": ["Our DFT code then relaxed the perfect cell and eight of the defect's structures in HSE06, on the same lattice but without dispersion forces. The perfect cell's atoms hardly moved. The valence-band top is the perfect cell's highest level, moved by HSE06's step from its k-point to the true top, and the gap of 2.3 eV is HSE06's by our DFT code.", "At each structure's end our DFT code searched for a lower electronic state, with the net spin free. The atoms were held in that search, so it can miss a state that is lower only once they have moved. For the states that count it found none more than 0.03 eV lower.", "With r²SCAN+rVV10, VASP also relaxed the states that are stable or nearly so in a larger supercell, of 128 atoms whose images lie 17.2 Å apart, and corrected them likewise. That changed their energies by +0.10 eV at +2, +0.02 eV at +1, +0.16 eV at 0 and +0.07 eV at −1. HSE06 wasn't run in that cell, and its energies at those charges are given the same changes. Any other charge takes the change of the nearest one that was repeated without a trapped carrier. Where its own hole is spread and not trapped, that state takes the change of the one without it.", "As the Fermi level rises through the gap, the defect's charge goes from +1 to −1. (+1/−1) lies 0.98 eV above the valence-band top and 1.35 eV below the conduction-band bottom. It takes more than one electron at once, but there the charge 0 lies 0.01 eV higher, so near that a negative U isn't shown.", "Counting from the valence-band top, the study from r²SCAN+rVV10's energies, in the same gap, has (+1/0) unsettled at 0.82 eV; (0/−1) at 1.08 eV. That study's energy at a charge of 0 isn't plain r²SCAN's, whose self-interaction tends to spread a carrier. The trapped hole's energy is taken from its orbital, as calculated in the same structure without that carrier.", "At a charge of −1, it has 3 Zn at 2.25 to 2.38 Å and 1 Te at 2.55 Å, and one Te atom has moved 1.5 Å away from it, and two Te have formed a bond of 3.15 Å. At a charge of +1, it has 1 Zn at 2.25 Å and 2 Te at 2.49 to 2.54 Å, and one Zn atom has moved 1.0 Å away from it.", "At a charge of +3 it can rearrange, but the best such structure that was found misses being stable by 0.67 eV where it comes nearest: it has 4 Te at 2.59 to 2.65 Å.", "The defect's own relaxation in HSE06 gained 0.02 eV at +3, 0.02 eV at +2, 0.01 eV at +1, 0.01 eV at 0, 0.02 eV at −1, 0.01 eV at −2 and 0.00 eV at −3. With self-interaction taken out, the study in r²SCAN traps a hole 1.08 eV from the valence-band top, at a charge of 0. Methods can differ by half an eV or more on such a carrier, even on one structure.", "The following capture's numbers are only for information, and aren't settled, since one of its two states isn't counted as stable. At a charge of +1 the defect can capture an electron from the conduction-band bottom, which frees 1.34 eV. Of that relaxation, 0.06 eV is the correction for the cell's size, mostly for the ions' polarisation beyond it. The motion and its forces are only those within the cell. An atom moves by 1.5 Å or more, even to the nearest copy of the final structure. By the forces that set off that motion, the phonons' mean energy is 13 meV, and so the Huang–Rhys factor is 90. That makes the band 0.29 eV wide at half its height in the cold, and 0.58 eV at 300 K. The two states' parabolas cross 0.01 eV up, which is the classical barrier to capture without light. Any error in HSE06's gap passes into these energies. This capture is at the level (+1/0), 0.98 eV above the valence-band top and 1.34 eV below the conduction-band bottom. That isn't among the levels above, since the state at a charge of 0 misses being stable by 0.01 eV where it comes nearest. In that state, with one unpaired electron and 62% of the atoms' spin on one Te and one P, it has 3 Zn at 2.30 to 2.48 Å and 1 Te at 2.44 Å, and one Te atom has moved 1.4 Å away from it, and two Te have formed a bond of 3.16 Å."], "on DD-RSH-CAM": ["Our DFT code then relaxed the perfect cell and eight of the defect's structures in DD-RSH-CAM, on the same lattice but without dispersion forces. The perfect cell's atoms hardly moved. The valence-band top is the perfect cell's highest level, moved by DD-RSH-CAM's step from its k-point to the true top, and the gap of 2.8 eV is DD-RSH-CAM's by our DFT code. DD-RSH-CAM's share of exact exchange falls from 100% at short range to 13% at long range, which is the inverse of the crystal's electronic permittivity, and is half way between at 0.4 Å.", "At each structure's end our DFT code searched for a lower electronic state, with the net spin free. The atoms were held in that search, so it can miss a state that is lower only once they have moved. For the states that count it found none more than 0.03 eV lower.", "With r²SCAN+rVV10, VASP also relaxed the states that are stable or nearly so in a larger supercell, of 128 atoms whose images lie 17.2 Å apart, and corrected them likewise. That changed their energies by +0.10 eV at +2, +0.02 eV at +1, +0.16 eV at 0 and +0.07 eV at −1. DD-RSH-CAM wasn't run in that cell, and its energies at those charges are given the same changes. Any other charge takes the change of the nearest one that was repeated without a trapped carrier. Where its own hole is spread and not trapped, that state takes the change of the one without it.", "It takes more than one electron at once, but there the charge 0 lies 0.02 eV higher, so near that a negative U isn't shown.", "Counting from the valence-band top, the study from r²SCAN+rVV10's energies, in HSE06's gap of 2.3 eV, has (+1/0) unsettled at 0.82 eV; (0/−1) at 1.08 eV. That puts (0/−1) 1.25 eV below HSE06's conduction-band bottom. That study's energy at a charge of 0 isn't plain r²SCAN's, whose self-interaction tends to spread a carrier. The trapped hole's energy is taken from its orbital, as calculated in the same structure without that carrier.", "At a charge of −1, it has 3 Zn at 2.27 to 2.39 Å and 1 Te at 2.54 Å, and one Te atom has moved 1.4 Å away from it, and two Te have formed a bond of 3.16 Å. At a charge of +1, it has 1 Zn at 2.27 Å and 2 Te at 2.49 to 2.53 Å, and one Zn atom has moved 1.0 Å away from it.", "At a charge of +3 it can rearrange, but the best such structure that was found misses being stable by 0.28 eV where it comes nearest: it has 4 Te at 2.58 to 2.65 Å.", "The defect's own relaxation in DD-RSH-CAM gained 0.02 eV at +3, 0.04 eV at +2, 0.04 eV at +1, 0.02 eV at 0, 0.04 eV at −1, 0.02 eV at −2 and 0.02 eV at −3. With self-interaction taken out, the study in r²SCAN traps a hole 1.08 eV from the valence-band top, at a charge of 0. Methods can differ by half an eV or more on such a carrier, even on one structure.", "The following capture's numbers are only for information, and aren't settled, since one of its two states isn't counted as stable. At a charge of +1 the defect can capture an electron from the conduction-band bottom, which frees 1.62 eV. The atoms then rearrange, by 20.3 amu^½ Å in mass-weighted distance, and give 1.17 eV to phonons, so the emission peaks at 0.45 eV. Of that relaxation, 0.06 eV is the correction for the cell's size, mostly for the ions' polarisation beyond it. The motion and its forces are only those within the cell. An atom moves by 1.5 Å or more, even to the nearest copy of the final structure. By the forces that set off that motion, the phonons' mean energy is 13 meV, and so the Huang–Rhys factor is 89. That makes the band 0.29 eV wide at half its height in the cold, and 0.59 eV at 300 K. The two states' parabolas cross 0.04 eV up, which is the classical barrier to capture without light. Any error in DD-RSH-CAM's gap passes into these energies. This capture is at the level (+1/0), 1.19 eV above the valence-band top and 1.62 eV below the conduction-band bottom. That isn't among the levels above, since the state at a charge of 0 misses being stable by 0.02 eV where it comes nearest. In that state, with one unpaired electron and 63% of the atoms' spin on one Te and one P, it has 3 Zn at 2.31 to 2.49 Å and 1 Te at 2.43 Å, and one Te atom has moved 1.4 Å away from it, and two Te have formed a bond of 3.18 Å."]}, "run_times": ["HSE06 single point, with a search for lower states, in our DFT code, 2 runs (54 to 55 atoms): 269 to 574 s each on 8 vCPUs (AMD EPYC, Intel Xeon).", "HSE06 relaxation, with a search for lower states, in our DFT code, 10 runs (54 to 55 atoms): 138 to 1,401 s each on 8 vCPUs (AMD EPYC, Intel Xeon).", "HSE06 band edges of the host in our DFT code (2 atoms): 6 s on 16 vCPUs (AMD EPYC).", "DD-RSH-CAM single point, with a search for lower states, in our DFT code, 2 runs (54 to 55 atoms): 371 to 712 s each on 8 vCPUs (AMD EPYC, Intel Xeon).", "DD-RSH-CAM relaxation, with a search for lower states, in our DFT code, 10 runs (54 to 55 atoms): 108 to 1,352 s each on 8 vCPUs (AMD EPYC, Intel Xeon).", "DD-RSH-CAM band edges of the host in our DFT code (2 atoms): 7 s on 16 vCPUs (AMD EPYC).", "HSE06 single point of a reference in our DFT code (4 atoms): 9 s on 8 vCPUs (AMD EPYC).", "r²SCAN+rVV10 single point, with a search for lower states, in our DFT code, 4 runs (54 to 55 atoms): 39 to 168 s each on 8 vCPUs (AMD EPYC, Intel Xeon).", "r²SCAN+rVV10 single point of a reference in our DFT code (4 atoms): 5 s on 8 vCPUs (AMD EPYC)."]}